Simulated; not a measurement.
{"formula": "HfO2", "space_group": "P2_1/c", "property": "point defect", "of": {"defect": "interstitial K"}, "method": {"name": "r²SCAN supercell at one k-point, searched from several starting structures in PBEsol, relaxed in VASP, given its energies by single points in our DFT code, corrected for its size, and set against HSE06's band edges, with VASP's changes of energy in a larger supercell of 144 atoms", "program": "VASP 6.6.1 for the supercells' structures, with our DFT code for their energies, our DFT code for the band edges and the permittivity, and pydefect 0.10.1 for the correction", "known_error": "This sort of defect wasn't checked systematically, but donors' levels deeper than 0.1 eV were 0.4 eV from measured ones on average, and anion vacancies' 0.6 eV; formation energies were 0.5 eV off for Schottky and Frenkel pairs, nearly all in halides, and a like calculation of neutral oxygen vacancies was 0.8 eV off; those tests had no larger supercell. All those tests but the oxygen vacancies' had VASP's energies for the supercells, and not our DFT code's. The cells weren't relaxed again in our DFT code, which would usually change the energies only slightly. A capture's relaxation and emission peak are more sensitive to that."}, "notes": ["Charges from +1 to −1 were calculated, in a supercell of 72 atoms whose images lie 9.5 Å apart. There, at one mean-value k-point, away from Γ, VASP relaxed 15 defect structures with PBEsol, and then, with r²SCAN, the best at each charge that the defect held. A relaxation stops, often at its first step in the second functional, once it is predicted to gain under 4 meV more in the first or 8 meV in the second, and that gain is counted. One that runs out of steps may have up to 50 meV left. The size correction (after Kumagai and Oba) uses a static permittivity of 15 to 20 by axis.", "Only its likeliest places were calculated, so a lower one may have been missed. Only the nearest neighbours are listed, so longer bonds may be left out. HSE06 often makes so wide a gap too narrow, by a few tenths of an eV or, in the widest, by over 2 eV, so levels may lie further from one edge or both than is given, and one just inside the true gap may be missed. The edges' error also passes into the formation energies of charged states, and of those with a shallow or localised carrier.", "The remaining notes are on the crystal's structure and ground state.", "The gap in r²SCAN is typically 20 to 30% too narrow, by our tests."], "caution": "Some of these results are doubtful; see the notes after them.", "structure": {"cell": {"a": 5.115, "b": 5.181, "c": 5.296, "beta": 99.48}, "sites": [["Hf", "4e", 0.2238, 0.0419, 0.2918], ["O", "4e", 0.0519, 0.7424, 0.5216], ["O", "4e", 0.4302, 0.1667, 0.6556]], "relaxed_in": "r²SCAN", "starting_structure": "a measured one from the Crystallography Open Database"}, "values": {"host_band_gap_eV": 5.69, "stable_charges": [1, 0], "further_charges_may_be_stable": true, "transition_levels": [{"charges": "+1/0", "above_valence_band_eV": 4.92, "below_conduction_band_eV": 0.77, "kind": "electron localised at the defect"}], "formation_energy_with_fermi_level_at_valence_band_top_eV": {"+1": 1.63, "0": 6.55}, "formation_energy_with_fermi_level_in_mid_gap_eV": 4.47, "growth_for_these_energies": {"favours_the_defect": "most", "chemical_potentials_from_elements_at_0_K_eV": {"K": 0.0}, "in_equilibrium_with": ["elemental K"]}, "unpaired_electrons": {"+1": 0, "0": 1}}, "ground_state": {"method": "r²SCAN", "program": "our DFT code", "energy_above_hull_meV_per_atom": 0, "magnetic_order": "none"}, "notes_on_the_results": {"notes": ["Aligned by the mean electrostatic potential, HSE06's valence-band top lies 0.69 eV below r²SCAN's, and its conduction-band bottom 0.45 eV above r²SCAN's, whose gap is 4.55 eV with the supercell's settings. These values leave out spin–orbit coupling, which hardly changes the ground state's gap. Unless it is said below, a deep level stays put while those edges move, so its depth changes by that edge's shift.", "The formation energies and levels are from single points in our DFT code with r²SCAN, at the same k-point, on the structures that VASP relaxed: the perfect cell's and the defect's at charges of +1, 0 and −1, and also as the trapped electron distorts it. The elements' energies are our DFT code's too, as the chemical potentials are. The structures, the spins, the orbitals that decide which states count, the changes in the larger supercell and the relaxation that follows a capture are VASP's. So are r²SCAN's own gap and band edges above, and the energy by which the perfect crystal traps a carrier, which therefore compares only roughly with the energies here.", "With r²SCAN, VASP also relaxed the states that are stable or nearly so in a larger supercell, of 144 atoms whose images lie 12.4 Å apart, and corrected them likewise. That changed their energies by 0.00 eV at +1, −0.01 eV at 0, +0.02 eV at 0 with the electron trapped and −0.11 eV at −1. The results include those changes, while the structures, the relaxation that follows a capture and any other state's energy are the first cell's. Counting from the valence-band top, the first cell alone gave (+1/0) at 4.90 eV; (0/−1) unsettled at 5.61 eV.", "At the level (+1/0) the electron is localised on and around one Hf (one with 7 O neighbours). Its energy is taken from the orbital that it fills, in the distorted cell with that orbital empty, since r²SCAN would spread it out, and moves with the conduction-band bottom from r²SCAN to HSE06.", "At a charge of +1, it has 7 O at 2.27 to 2.70 Å and 2 Hf at 2.54 to 2.72 Å. At a charge of −1, it has 7 O at 2.30 to 2.71 Å and 2 Hf at 2.57 to 2.65 Å. At a charge of 0 the defect has the localised electron. 41% of its orbital is on one Hf, with 20% on one K and 9% on another Hf, up to 5.1 Å away. The first Hf's 7 bonds to O, of 2.03 to 2.28 Å, lengthen by between 0.00 and 0.07 Å.", "No figures are given for its capture of a hole at a charge of 0, since the larger supercell changed the energies of the two charges, but the atoms' relaxation between them was calculated only in the smaller one.", "At a charge of −1 the defect has more electrons than its kind usually holds. The extra electrons may be trapped on the host's atoms beside it, and no run shows whether they would be lower if trapped far away.", "A charge more negative than 0 would be unusual for this defect, and isn't counted. Whether a charge more negative than 0 is stable isn't known, since that turns on an energy that this method can't give.", "These numbers aren't settled, and are only for information. With the Fermi level at the valence-band top, the formation energy came out at 12.03 eV at a charge of −1. Counted from the valence-band top, the runs put the level (0/−1) at 5.49 eV.", "The functionals r²SCAN and HSE06 agree that this defect can turn positive (a donor level), and that it is stable at a charge of +1 and 0. A level counts here however deep it is, and needn't dope the crystal. Further charges may be stable in each. The one level that can be compared is (+1/0): r²SCAN and HSE06 put it 86% and 91% of the way up their gaps, and differ by 5% of the gap. These results aren't independent: the hybrid starts from r²SCAN's structures and spins and tries no other charge, and r²SCAN takes HSE06's band edges. The defect wasn't calculated in DD-RSH-CAM. The programs differ too, since r²SCAN's energies are our DFT code's and a hybrid's are VASP's, which can account for part of any disagreement. In r²SCAN, the two programs put this defect's levels up to 0.03 eV apart, or 0.5% of the gap."]}, "run_times": {"this_property": ["Our DFT code, r²SCAN single point, 6 runs: from 15 s (12 atoms, 72 k-points) to 45 s (73 atoms, 1 k-point, spin-polarised) on 4 vCPUs (Intel Xeon), summing to 2.5 min.", "Our DFT code, HSE06 single point with band energies (12 atoms, 40 k-points, bands at 5 k-points): 63 s on 16 vCPUs (Intel Xeon).", "Our DFT code, r²SCAN single point with band energies, 2 runs (12 atoms, 126 k-points): 9 s (bands at 16 k-points) and 15 s (bands at 4 k-points) on 4 vCPUs (Intel Xeon).", "Our DFT code, r²SCAN DFPT Γ-point phonons, permittivity and Born charges with their ground state (12 atoms, 72 k-points, further k-points of its own for the field's response): 29 s on 16 vCPUs (Intel Xeon).", "pydefect, finite-size charge corrections, 25 runs: 1 to 4 s each on 4 vCPUs (AMD EPYC), summing to 63 s.", "Its runs, timed or not, include those on the perfect crystal, and any on an element, but not those behind its hull of competing phases."]}}